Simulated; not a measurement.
{"material": "amorphous Al₄₀Zn₃₇Si₂₃ oxide", "family": "silicate glasses and oxynitrides", "design": {"base": "Al", "second": "Si", "second_percent": 23, "third": "Zn", "third_percent": 37, "fourth": null, "fourth_percent": 0, "nitrogen": 0}, "nominal_atomic_percent": {"Al": 16.46, "O": 58.85, "Si": 9.47, "Zn": 15.23}, "method": "One cell of this glass, which learned potentials quenched from the melt and DFT then relaxed. One cell's values scatter about the glass's. Springs kept the hot anions from pairing. So fast a quench leaves more disorder than a real glass has, and the composition may really crystallise or unmix. VASP then calculated the cells in r²SCAN+rVV10 at one k-point, without spin. A cell counts as relaxed if no force is over 0.15 eV/Å. A learned potential proposes how the ions follow a strain or a field, and directions in which it slides are pinned. That can leave one cell's modulus a fifth too high. The moduli are Voigt's averages, an upper bound. Neighbours are counted within 1.32 times the cation's usual distance to its three nearest anions, and their means are over the cations. The mean bond length averages each kind of bond's median. The formation energy is from the elements' crystals and molecules, whose runs had their own cutoff and k-meshes, with no correction. The electrons' responses are plain r²SCAN's. The spectrum is of independent electrons on a finer mesh, with the empty bands raised by HSE06's shift. Tauc's line is fitted where α is 30,000 to 200,000 per cm, and no gap is given where it ends well below the cells' lowest transitions. The index is at 633 nm, from ε∞ in a finite field, with that spectrum's dispersion.", "check_against_measurements": {"summary": "Against measurements on dense films and bulk glasses of oxides and oxynitrides, this method's mean error, and its root-mean-square error in a change, were: density 1% low and 5% (45 cases); Young's modulus 18% low and 21% (29 cases); index 1% high and 3% (34 cases); dielectric constant κ 3% low and 37% (76 cases); Tauc gap 13% low and 23% (31 cases, and 1 with no value). Over amorphous materials of all sorts, they were 1% high and 2% for 50 bond lengths, and 1% high and 13% for 53 coordination numbers. No formation energy or thermal conductivity was compared.", "properties": {"density": {"bar": "met", "least_change_taken_as_resolved": "12%"}, "Young's modulus": {"bar": "missed, with an error in a change of 21% (23% among films), against a bar of 11% and 64% for predicting no change", "least_change_taken_as_resolved": "26%"}, "refractive index": {"bar": "missed, with an error in a change of 4.1% among films, against a bar of 3.5% and 19% for predicting no change", "least_change_taken_as_resolved": "7%"}, "dielectric constant κ": {"bar": "missed, with an error in a change of 37% (45% among films), against a bar of 15% and 90% for predicting no change", "least_change_taken_as_resolved": "45%"}, "Tauc gap": {"bar": "missed, with an error in a change of 23%, against a bar of 9% and 39% for predicting no change", "least_change_taken_as_resolved": "26%"}, "mean bond length": {"bar": "missed, with an error in a change of 2.7% among films, against a bar of 2% and 22% for predicting no change", "least_change_taken_as_resolved": "4%"}, "mean coordination number": {"bar": "missed, with an error in a change of 13% (15% among films), against a bar of 10% and 69% for predicting no change", "least_change_taken_as_resolved": "17%"}}}, "atoms_in_the_cell": {"Al": 16, "O": 57, "Si": 9, "Zn": 15}, "density_g_per_cm3": 3.643, "youngs_modulus_gpa": 100.165, "mean_coordination": 4.325, "mean_bond_length_angstrom": 1.83, "formation_energy_ev_per_atom": -2.616, "static_dielectric_constant": 8.482, "refractive_index": 1.694, "bulk_modulus_gpa": 92.051, "shear_modulus_gpa": 37.98, "electronic_dielectric_constant": 2.818, "hse06_gap_between_levels_at_gamma_ev": 4.402, "failures": [], "structure_from_the_learned_potential": {"cubic_cell_side_angstrom": 10.592, "positions_angstrom": {"Al": [[4.845, 8.867, 7.03], [1.128, 6.711, 8.193], [1.024, 1.115, 6.068], [7.746, 1.87, 1.555], [3.864, 2.407, 10.133], [5.926, 0.444, 8.987], [1.15, 9.298, 3.344], [6.183, 7.078, 9.524], [2.626, 3.388, 5.901], [3.525, 5.048, 3.354], [10.284, 1.672, 3.428], [7.494, 3.955, 6.791], [8.714, 1.785, 9.078], [6.186, 0.795, 5.86], [5.989, 6.297, 6.678], [1.155, 2.696, 8.984]], "O": [[2.326, 5.501, 8.037], [1.111, 3.563, 10.53], [10.401, 1.559, 8.855], [3.297, 6.604, 4.059], [7.538, 0.113, 1.612], [8.766, 4.234, 5.656], [2.246, 4.732, 2.149], [7.742, 0.215, 8.851], [7.606, 5.922, 7.422], [1.498, 4.653, 5.178], [6.591, 2.473, 6.178], [4.853, 5.083, 2.188], [0.964, 7.267, 9.822], [10.559, 0.017, 2.901], [9.773, 5.637, 3.472], [9.013, 8.198, 7.889], [7.476, 5.242, 2.325], [2.902, 9.677, 3.127], [7.319, 10.116, 5.45], [8.834, 7.185, 5.489], [6.017, 4.706, 5.918], [3.959, 3.834, 4.579], [6.399, 5.492, 10.286], [3.238, 2.488, 1.191], [8.742, 2.35, 2.918], [10.332, 1.872, 5.162], [7.981, 3.198, 8.286], [2.446, 1.76, 5.276], [0.813, 8.321, 1.801], [2.46, 9.298, 10.557], [6.389, 3.536, 3.777], [0.503, 7.754, 4.205], [8.598, 8.04, 3.096], [5.039, 9.99, 10.188], [3.883, 3.638, 7.118], [3.541, 9.343, 5.849], [5.063, 1.508, 4.714], [0.833, 2.741, 2.538], [4.923, 5.981, 8.051], [2.539, 1.624, 9.297], [6.229, 8.208, 8.137], [1.473, 10.497, 7.39], [3.872, 4.189, 9.7], [1.155, 9.993, 5.124], [10.472, 9.613, 10.309], [3.604, 8.733, 8.306], [5.643, 7.736, 5.733], [5.479, 2.006, 9.566], [1.243, 2.909, 7.186], [1.526, 7.823, 6.811], [10.294, 5.937, 7.469], [8.419, 2.355, 0.067], [4.568, 7.476, 10.453], [7.341, 8.05, 0.07], [5.867, 8.297, 2.693], [5.482, 0.012, 7.308], [6.327, 2.977, 1.341]], "Si": [[1.001, 8.509, 0.244], [5.462, 3.233, 5.097], [3.765, 4.833, 8.182], [9.622, 7.134, 4.039], [1.85, 3.298, 1.348], [6.231, 4.232, 2.329], [8.974, 6.772, 7.086], [3.87, 8.847, 9.865], [1.997, 9.328, 6.375]], "Zn": [[1.208, 0.141, 9.284], [7.652, 9.398, 7.213], [3.451, 0.535, 4.228], [6.894, 3.625, 9.95], [6.161, 9.455, 1.149], [10.466, 3.826, 6.211], [0.711, 4.589, 3.375], [6.874, 8.585, 4.356], [7.334, 7.015, 1.744], [4.493, 5.533, 0.332], [1.798, 6.613, 5.261], [8.462, 4.113, 3.788], [8.734, 9.042, 9.694], [4.082, 8.217, 3.478], [9.072, 9.748, 2.176]]}}, "structure_relaxed_by_dft": {"cubic_cell_side_angstrom": 10.551, "positions_angstrom": {"Al": [[4.846, 8.843, 6.982], [1.095, 6.665, 8.152], [1.029, 1.094, 6.048], [7.684, 1.843, 1.554], [3.9, 2.419, 10.118], [5.904, 0.454, 8.94], [1.199, 9.253, 3.34], [6.097, 7.038, 9.467], [2.607, 3.38, 5.9], [3.509, 5.059, 3.36], [10.231, 1.611, 3.414], [7.471, 3.96, 6.769], [8.713, 1.753, 9.061], [6.159, 0.824, 5.818], [5.968, 6.313, 6.639], [1.171, 2.658, 8.977]], "O": [[2.299, 5.465, 8.025], [1.11, 3.541, 10.507], [10.412, 1.455, 8.945], [3.279, 6.587, 4.109], [7.51, 0.093, 1.577], [8.723, 4.243, 5.61], [2.236, 4.711, 2.159], [7.715, 0.2, 8.805], [7.574, 5.902, 7.39], [1.462, 4.619, 5.191], [6.543, 2.491, 6.184], [4.834, 5.096, 2.201], [0.892, 7.234, 9.768], [0.005, 10.528, 2.857], [9.751, 5.629, 3.414], [9.002, 8.173, 7.82], [7.468, 5.2, 2.239], [2.945, 9.675, 3.102], [7.323, 10.133, 5.41], [8.765, 7.163, 5.417], [5.98, 4.718, 5.906], [3.926, 3.838, 4.575], [6.326, 5.454, 10.217], [3.247, 2.463, 1.212], [8.703, 2.317, 2.901], [10.277, 1.829, 5.151], [8.051, 3.175, 8.223], [2.443, 1.761, 5.265], [1.013, 8.164, 1.855], [2.333, 9.303, 10.423], [6.377, 3.575, 3.778], [0.5, 7.747, 4.225], [8.609, 8.043, 3.002], [4.972, 9.983, 10.14], [3.871, 3.616, 7.11], [3.542, 9.249, 5.795], [5.059, 1.535, 4.653], [0.84, 2.697, 2.556], [4.885, 5.992, 8.012], [2.595, 1.637, 9.26], [6.208, 8.169, 8.079], [1.477, 10.447, 7.379], [3.853, 4.191, 9.688], [1.181, 9.958, 5.108], [10.219, 9.436, 0.013], [3.579, 8.731, 8.239], [5.648, 7.747, 5.668], [5.499, 2.031, 9.504], [1.215, 2.864, 7.187], [1.506, 7.786, 6.807], [10.243, 5.891, 7.4], [8.364, 2.355, 0.071], [4.466, 7.464, 10.396], [7.22, 8.0, 0.062], [5.837, 8.269, 2.711], [5.46, 0.024, 7.26], [6.249, 2.929, 1.358]], "Si": [[0.945, 8.406, 0.304], [5.436, 3.258, 5.085], [3.749, 4.819, 8.167], [9.59, 7.129, 3.976], [1.852, 3.269, 1.367], [6.201, 4.218, 2.306], [8.935, 6.743, 7.012], [3.805, 8.845, 9.805], [2.009, 9.277, 6.362]], "Zn": [[1.317, 0.119, 9.287], [7.661, 9.392, 7.146], [3.436, 0.633, 4.111], [6.908, 3.629, 9.899], [6.086, 9.435, 1.175], [10.39, 3.778, 6.213], [0.695, 4.531, 3.391], [6.947, 8.628, 4.274], [7.287, 6.999, 1.754], [4.426, 5.546, 0.371], [1.754, 6.568, 5.262], [8.443, 4.099, 3.739], [8.61, 8.927, 9.615], [4.116, 8.241, 3.706], [9.17, 9.698, 1.862]]}}, "run_times": ["melt and quench on the learned potential PET-MAD-S 1.6 (with VASP's single points, to correct its pressure), 4 runs (97 atoms): 2,780 to 3,636 s each on 16 vCPUs (AMD EPYC).", "r²SCAN+rVV10 relaxation in VASP, 6 runs (97 to 100 atoms): 471 to 1,253 s each on 16 vCPUs (AMD EPYC, Intel Xeon).", "r²SCAN response to a field in VASP, 4 runs (97 to 100 atoms): 1,346 to 1,920 s each on 16 vCPUs (AMD EPYC).", "r²SCAN+rVV10 force constants in VASP, 4 runs (97 to 100 atoms): 990 to 1,783 s each on 16 vCPUs (AMD EPYC, Intel Xeon).", "r²SCAN+rVV10 elastic constants in VASP, 6 runs (97 to 100 atoms): 1,698 to 2,386 s each on 16 vCPUs (AMD EPYC, Intel Xeon).", "HSE06 levels in VASP, 4 runs (97 to 100 atoms): 141 to 245 s each on 16 vCPUs (AMD EPYC, Intel Xeon).", "r²SCAN optical spectrum in VASP, 4 runs (97 to 100 atoms): 682 to 1,689 s each on 16 vCPUs (AMD EPYC, Intel Xeon).", "melt and quench on the learned potential PET-MAD-S 1.6 (with VASP's single points, to correct its pressure), 2 runs (100 atoms): 8,815 to 9,581 s each on 4 vCPUs (AMD EPYC)."]}